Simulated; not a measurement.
{"formula": "SrSbF5", "space_group": "Pbcm", "property": "surface energy and band edges", "of": {"face": "(1 0 0)", "termination": "2 F, with Sb at 0.59 Å beneath it as cut"}, "method": {"name": "r²SCAN on a slab, with HSE06 for the band edges that are marked so", "program": "dft", "known_error": "In our tests on ten faces, ionisation energies were on average 0.4 eV off in HSE06 and 0.8 in r²SCAN, and up to 1.1 and 1.7 too low (MgO), and seven faces' affinities 0.3 and 0.4 eV off on average, and up to 0.9 and 1.2; the surface energy is untested."}, "notes": ["The cut isn't flat, but goes round some atoms.", "The cut breaks 8.1 Sr–F (2.52 Å) bonds per nm², for the two new faces together.", "The slab is bare and stoichiometric. A learned potential (PET-OMat) chose its cut and starting positions, from which r²SCAN relaxed it, with its middle held. A reconstruction may have been missed.", "The values leave out spin–orbit coupling.", "The remaining notes are on the crystal's structure and ground state.", "The gap of a halide in r²SCAN is typically 25 to 35% too narrow, by our tests."], "caution": "Some of these results are doubtful; see the notes after them.", "structure": {"cell": {"a": 4.403, "b": 8.801, "c": 11.179}, "sites": [["Sr", "4c", 0.013, 0.25, 0], ["Sb", "4d", 0.3922, 0.0541, 0.25], ["F", "4d", 0.0764, 0.2146, 0.25], ["F", "8e", 0.0897, 0.5117, 0.6129], ["F", "8e", 0.4743, 0.703, 0.1119]], "relaxed_in": "r²SCAN", "starting_structure": "a measured one from the Crystallography Open Database", "slab": {"atoms": 140, "thickness_A": 22.0, "surface_cell": {"a": 8.8, "b": 11.18, "gamma": 90.0}}}, "values": {"surface_energy_J_per_m2": 0.31, "ionisation_energy_eV": 7.4, "electron_affinity_eV": 2.08, "ionisation_energy_hse06_eV": 7.95, "electron_affinity_hse06_eV": 1.76, "gap_at_face_eV": 5.32, "tensile_surface_stress_averaged_over_directions_N_per_m": 0.7, "outer_atoms_move_out_from_slab_middle_A": {"F": {"least": -1.33, "greatest": -0.21}}}, "ground_state": {"method": "r²SCAN", "program": "dft", "energy_above_hull_meV_per_atom": 0, "magnetic_order": "none"}, "notes_on_the_results": {"notes": ["Relaxing moves F atoms by up to 2.1 Å, so the values are of a face that has rearranged, and may no longer end as it was cut.", "The remaining notes are on the crystal's structure and ground state.", "Learned potentials relaxed some other structures of this formula and put them higher, and DFT didn't calculate them, so one may still be lower."]}, "run_times": {"this_property": ["The learned potential PET-OMat, first guess at the structure, which DFT may not use (28 atoms): 12 s on 4 vCPUs (AMD EPYC).", "The learned potential PET-OMat, screening and relaxations of candidate slabs, 4 runs: from 1.9 min (at most 128 atoms, 1 face) to 14 min (at most 128 atoms, 13 faces) on 16 vCPUs, summing to 24 min.", "r²SCAN relaxation in a fixed cell, 6 runs (cell with vacuum): from 32 s (56 atoms, 8 k-points, 6 steps) to 91 s (140 atoms, 4 k-points, 6 steps) on 16 vCPUs (AMD EPYC), summing to 6.1 min.", "r²SCAN single point, 5 runs: from 17 s (28 atoms, 40 k-points) to 2.7 min (84 atoms, 6 k-points, cell with vacuum) on 4 vCPUs (Intel Xeon 6975P-C), summing to 4.3 min.", "r²SCAN single point, 7 runs (cell with vacuum): from 12 s (56 atoms, 6 k-points) to 81 s (140 atoms, 6 k-points) on 16 vCPUs (AMD EPYC), summing to 3.9 min.", "r²SCAN single point with band energies, 3 runs (cell with vacuum): from 83 s (84 atoms, 10 k-points, bands at 21 k-points) to 5.7 min (140 atoms, 6 k-points, bands at 14 k-points) on 16 vCPUs, summing to 9.0 min.", "r²SCAN single point with band energies (28 atoms, 20 k-points, bands at 1 k-point): 22 s on 4 vCPUs (AMD EPYC).", "HSE06 single point with band energies (28 atoms, 20 k-points, bands at 1 k-point): 30 s on 16 vCPUs (AMD EPYC).", "HSE06 single point, 3 runs (cell with vacuum): from 56 s (56 atoms, 3 k-points) to 3.2 min (84 atoms, 4 k-points) on 16 vCPUs (AMD EPYC), summing to 5.5 min.", "Together these used 13 vCPU-hours.", "These runs were for 3 cuts of its faces together."]}}